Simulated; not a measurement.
{"formula": "Ru2Ge3", "space_group": "Pbcn", "property": "surface energy and band edges", "of": {"face": "(1 0 0)", "terminations": ["Ge, with 2 Ru at 0.85 Å beneath it as cut", "Ge, with Ge at 0.46 Å and Ru at 1.28 Å beneath it as cut"]}, "method": {"name": "r²SCAN on a slab, with HSE06 for the band edges that are marked so", "program": "dft", "known_error": "In our tests on ten faces, ionisation energies were on average 0.4 eV off in HSE06 and 0.8 in r²SCAN, and up to 1.1 and 1.7 too low (MgO), and seven faces' affinities 0.3 and 0.4 eV off on average, and up to 0.9 and 1.2; the surface energy is untested."}, "notes": ["The band edges given are the crystal's own.", "Broken Ge–Ge bonds may be left dangling, and a face that rebonds can have a far lower energy and other band edges.", "The surface stress is rough: in our test on one face of a metal, it went from 0.8 to 1.9 N/m with the mesh and the thickness.", "The slab's two sides differ, so its energy and stress are their means, and any pair of numbers is in the order of the terminations.", "The slab is bare and stoichiometric. A learned potential (PET-OMat) chose its cut and starting positions, from which r²SCAN relaxed it, with its middle held. A reconstruction may have been missed.", "The remaining notes are on the crystal's structure and ground state.", "In an intermetallic compound, boride, carbide or silicide of a transition metal, the gap in r²SCAN can be too wide as well as too narrow."], "caution": "Some of these results are doubtful; see the notes after them.", "values": {"mean_surface_energy_J_per_m2": 2.02, "ionisation_energy_eV": [4.64, 4.72], "electron_affinity_eV": [4.11, 4.19], "ionisation_energy_hse06_eV": [4.59, 4.72], "electron_affinity_hse06_eV": [3.72, 3.85], "work_function_eV": [4.69, 4.77], "mean_tensile_surface_stress_averaged_over_directions_N_per_m": 2.2, "outer_atoms_move_out_from_slab_middle_A": [{"Ge": -0.18}, {"Ge": -0.21}]}, "structure": {"cell": {"a": 11.462, "b": 9.248, "c": 5.726}, "sites": [["Ru", "4c", 0, 0.0434, 0.25], ["Ru", "4c", 0, 0.5741, 0.25], ["Ru", "8d", 0.2462, 0.1877, 0.2414], ["Ge", "8d", 0.074, 0.2158, 0.9591], ["Ge", "8d", 0.1344, 0.3989, 0.4025], ["Ge", "8d", 0.1749, 0.0666, 0.5878]], "relaxed_in": "r²SCAN", "starting_structure": "a calculated one from the Materials Project", "slab": {"atoms": 80, "thickness_A": 22.9, "surface_cell": {"a": 5.73, "b": 9.25, "gamma": 90.0}}}, "ground_state": {"method": "r²SCAN", "program": "dft", "energy_above_hull_meV_per_atom": 0, "magnetic_order": "none"}, "notes_on_the_results": {"notes": ["The slab has no gap, because its faces have states of their own or charge passes between them. Moments or a larger reconstruction could open a gap and lower the energy.", "The band edges in HSE06 rest on its gap for the crystal, of 0.87 eV. In our tests on eight semiconductors of Ru or Ir, HSE06's gaps were 0.3 eV wider than measured on average, and r²SCAN's were the nearer in six.", "HSE06 was run on a mesh that is coarse for a slab with no gap, so its band edges are less sure.", "The cut breaks 22.7 Ru–Ge (2.40 to 2.79 Å) and 3.8 Ge–Ge (2.79 Å) bonds per nm², besides 7.6 Ru–Ru (3.09 to 3.12 Å) contacts, for the two new faces together.", "Another cut of this face gives 1.97 J/m², as the mean of its two sides."]}, "run_times": {"this_property": ["The learned potential PET-OMat, first guess at the structure, which DFT may not use (40 atoms): 18 s on 4 vCPUs (AMD EPYC).", "The learned potential PET-OMat, screening and relaxations of candidate slabs, 3 runs (at most 128 atoms): from 65 s (1 face) to 9.7 min (13 faces) on 16 vCPUs (AMD EPYC), summing to 13 min.", "r²SCAN single point, 28 runs: from 20 s (40 atoms, 60 k-points) to 18 min (160 atoms, 30 k-points, cell with vacuum) on 16 vCPUs, summing to 99 min.", "r²SCAN relaxation in a fixed cell, 15 runs (cell with vacuum): from 45 s (40 atoms, 12 k-points, 7 steps) to 9.6 min (160 atoms, 14 k-points, 5 steps) on 16 vCPUs (AMD EPYC), summing to 51 min.", "HSE06 single point with band energies (40 atoms, 16 k-points, bands at 2 k-points): 64 s on 32 vCPUs (AMD EPYC).", "r²SCAN single point with band energies, 3 runs: from 16 s (40 atoms, 45 k-points, bands at 1 k-point) to 9.6 min (120 atoms, 50 k-points, bands at 22 k-points, cell with vacuum) on 16 vCPUs (AMD EPYC), summing to 10 min.", "HSE06 single point, 2 runs (80 atoms, 8 k-points, cell with vacuum): 10 to 16 min each on 32 vCPUs (Intel Xeon).", "HSE06 single point, 3 runs (cell with vacuum): from 3.8 min (40 atoms, 12 k-points) to 14 min (80 atoms, 8 k-points) on 16 vCPUs (AMD EPYC), summing to 29 min.", "Together these used 68 vCPU-hours.", "These runs were for 5 cuts of its faces together."]}}